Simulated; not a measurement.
{"formula": "KBaBiPoO6", "space_group": "P2_1/m", "property": "relaxed structure and formation energy", "method": {"name": "r²SCAN", "program": "dft", "known_error": "On oxides and halides in our tests, it missed measured formation enthalpies by 0.07 eV per atom and volumes by 1% on average."}, "notes": ["A learned potential took the relaxation's first steps, and DFT finished it. No distortion of lower symmetry was looked for, except any that an order of spins or orbitals brings, so the crystal may be unstable against one.", "The values with spin–orbit coupling rest on a further run, with no atom moved. All the others leave it out. In our tests on four compounds of Pb, formation energies lay 0.12 eV per atom below measured enthalpies on average without the coupling, and 0.03 below with it.", "The hull is built from a list of measured and predicted phases of these elements, in the same method. Most of those were relaxed by a learned potential and then loosely by DFT, which in a few left the potential's cell as it was.", "Without spin–orbit coupling, which lowers free atoms of Tl, Pb, Bi and Po, the cohesive energy is too high.", "The density takes Po's mass number as 209.", "The states at the Fermi level are averaged over about 0.1 eV.", "A label such as O1 counts that element's sites, in the structure's order.", "Nearly all the compounds of Po from which the hull is built are copies of like elements' compounds, so a missing competing phase is likelier than usual.", "Polonium has no stable isotope, so this crystal is radioactive."], "caution": "Some of these results are doubtful; see the notes after them.", "structure": {"cell": {"a": 6.116, "b": 6.099, "c": 8.642, "beta": 89.98}, "sites": [["K", "2e", 0.2438, 0.25, 0.4996], ["Ba", "2e", 0.2455, 0.25, 0.0002], ["Bi", "2e", 0.7481, 0.25, 0.2587], ["Po", "2e", 0.7485, 0.25, 0.7525], ["O", "2e", 0.7142, 0.25, 0.5168], ["O", "2e", 0.7824, 0.25, 0.9952], ["O", "4f", 0.0119, 0.5094, 0.2507], ["O", "4f", 0.4901, 0.5103, 0.2169]], "relaxed_in": "r²SCAN", "before_relaxation": {"source": "a guess, made by putting other elements into another crystal's structure, with its cell estimated from like compounds, by learned potentials and a fit to DFT's volumes", "space_group": "P2_1/m", "cell": {"a": 6.108, "b": 6.083, "c": 8.634, "beta": 90.02}, "sites": [["K", "2e", 0.2429, 0.25, 0.4998], ["Ba", "2e", 0.2458, 0.25, 0.0005], ["Bi", "2e", 0.7482, 0.25, 0.2596], ["Po", "2e", 0.7476, 0.25, 0.7524], ["O", "2e", 0.7036, 0.25, 0.5177], ["O", "2e", 0.7898, 0.25, 0.9936], ["O", "4f", 0.0139, 0.5098, 0.2549], ["O", "4f", 0.4899, 0.5111, 0.213]]}}, "values": {"formation_energy_eV_per_atom": -1.639, "energy_above_hull_meV_per_atom": 6, "cohesive_energy_eV_per_atom": 4.08, "band_gap_eV": 0.0, "states_at_fermi_level_per_eV_per_atom": 0.1, "unenhanced_sommerfeld_coefficient_mJ_per_K2_per_mol_of_atoms": 0.24, "density_g_per_cm3": 7.11, "volume_Å3_per_atom": 16.12, "magnetic_order": "none", "formation_energy_with_spin_orbit_eV_per_atom": -1.515, "band_gap_with_spin_orbit_eV": 0.0, "states_at_fermi_level_with_spin_orbit_per_eV_per_atom": 0.12, "dimensions_of_bonding": 3, "is_polar": false, "nearest_neighbours_Å": {"Po–O": 2.05, "Bi–O": 2.24, "Ba–O": 2.83, "K–O": 2.88}, "neighbours": {"K": "12 O at 2.88 to 3.28 Å [KO₁₂ cuboctahedron]", "Ba": "12 O at 2.83 to 3.28 Å [BaO₁₂ cuboctahedron]", "Bi": "6 O at 2.24 to 2.29 Å [BiO₆ octahedron, angles 84 to 96°]", "Po": "6 O at 2.05 to 2.11 Å [PoO₆ octahedron, angles 87 to 93°]", "O1": "1 Po at 2.05 Å, 1 Bi at 2.24 Å (Po–O–Bi 169°) and 4 K (1 at 2.88, 2 at 3.06 and 1 at 3.24 Å)", "O2": "1 Po at 2.11 Å, 1 Bi at 2.29 Å (Po–O–Bi 169°) and 4 Ba (1 at 2.83, 2 at 3.05 and 1 at 3.28 Å)", "O3 and O4": "1 Po at 2.07 to 2.08 Å, 1 Bi at 2.26 to 2.27 Å (Po–O–Bi 164 to 179°), 2 K at 3.02 to 3.28 Å and 2 Ba at 2.87 to 3.06 Å"}, "shortest_distances_of_other_pairs_Å": {"K–Bi": 3.68, "Ba–Po": 3.72, "K–Po": 3.73, "Ba–Bi": 3.77}, "lowest_mixture_of_other_formulas": [{"formula": "KBaBi2O6", "space_group": "I-42m", "share_of_atoms": 0.5, "formation_energy_eV_per_atom": -1.656, "structure_is_from": "our own calculations"}, {"formula": "BaPoO3", "space_group": "I4/mcm", "share_of_atoms": 0.25, "formation_energy_eV_per_atom": -1.952, "structure_is_by_analogy": true}, {"formula": "K2Po2O5", "space_group": "P2_1/c", "share_of_atoms": 0.225, "formation_energy_eV_per_atom": -1.365, "structure_is_by_analogy": true}, {"formula": "O2", "space_group": "C2/m", "share_of_atoms": 0.025, "formation_energy_eV_per_atom": -0.028, "structure_is_from": "the Materials Project"}], "energy_above_that_mixture_meV_per_atom": -15}, "notes_on_the_results": {"notes": ["Through its 12 O, Ba shares faces with 4 Ba, 4 Bi and 4 Po, and corners with 4 Ba. Through its 6 O, Bi shares faces with 4 Ba, and corners with 6 Po. Through its 6 O, Po shares faces with 4 Ba, and corners with 6 Bi. That count leaves out K.", "The formation energy is relative to bcc K, bcc Ba, rhombohedral Bi, simple cubic Po and O₂ molecules.", "The crystal lies 6 meV per atom above another structure of this formula, one built by analogy with a form of KBaCeBiO₆, in space group P4_2/mmc. That structure has a formation energy of −1.645 eV per atom and 15.9 Å³ per atom, and is listed with 40 atoms in its primitive cell. On its own mesh of k-points, that structure's gap is zero in r²SCAN.", "The relaxed crystal is itself among the listed phases, one built by analogy with a form of KBaBiTeO₆.", "No moments survive from a start with parallel spins.", "It has no gap, as the valence and conduction bands overlap, by at least 0.30 eV.", "With spin–orbit coupling it has no gap, as the valence and conduction bands overlap by at least 0.35 eV. Without it there is none, as they overlap by at least 0.30 eV. The two overlaps come from different k-points, so a change in them needn't all be the coupling's.", "Its bands, in r²SCAN, touch or overlap only slightly, and that functional can close a real gap."]}, "run_times": {"relaxation_and_ground_state": ["The learned potential PET-MAD, first guess at the structure, which DFT may not use (20 atoms): 14 s on 4 vCPUs (AMD EPYC).", "r²SCAN single point, 2 runs (20 atoms): 35 s (75 k-points, light settings) and 85 s (36 k-points, spin-polarised) on 4 vCPUs (Intel Xeon).", "r²SCAN single point, 2 runs (20 atoms): 15 s (75 k-points, spin-polarised, light settings) and 56 s (280 k-points) on 16 vCPUs (Intel Xeon).", "r²SCAN relaxation (20 atoms, 108 k-points, 9 steps): 2.3 min on 16 vCPUs (Intel Xeon).", "r²SCAN single point with band energies, 3 runs (20 atoms, 150 k-points): from 28 s (bands at 70 k-points) to 43 s (bands at 209 k-points) on 16 vCPUs (Intel Xeon), summing to 1.8 min.", "r²SCAN single point with density of states (20 atoms, 75 k-points, 600-point k-mesh for the density of states): 42 s on 16 vCPUs (Intel Xeon).", "r²SCAN+SOC single point with density of states (20 atoms, 75 k-points, 600-point k-mesh for the density of states): 10 min on 16 vCPUs (Intel Xeon).", "r²SCAN+SOC single point with band energies (20 atoms, 75 k-points, bands at 14 k-points): 2.9 min on 16 vCPUs (Intel Xeon).", "Together these used 5.3 vCPU-hours."]}}